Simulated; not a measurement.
{"formula": "KB21H18", "space_group": "C2", "property": "point defect", "of": {"defect": "H vacancy", "site": ["H", "4c", 0.2415, 0.7826, 0.2313]}, "method": {"name": "r²SCAN supercell at one k-point, searched from several starting structures in PBEsol, corrected for its size, and set against HSE06's band edges", "program": "VASP 6.6.1, with our DFT code for the band edges and the permittivity, and pydefect 0.10.1 for the correction"}, "notes": ["Charges from +3 to −1 were calculated, in a supercell of 240 atoms whose images lie 12.4 Å apart. There, at one mean-value k-point, away from Γ, VASP relaxed eleven defect structures with PBEsol, and then, with r²SCAN, the best at each charge that the defect held. A relaxation stops, often at its first step in the second functional, once it is predicted to gain under 4 meV more in the first or 8 meV in the second, and that gain is counted. One that runs out of steps may have up to 50 meV left. The size correction (after Kumagai and Oba) uses a static permittivity of 3.7 to 6.0 by axis. Of three sites it is on the one that is lowest at a charge of +1, by 1.05 and 1.06 eV in PBEsol. Its other charges were started only there, and on another site its levels may differ. Of the 18 sites that H has, only three were calculated.", "The remaining notes are on the crystal's structure and ground state.", "The gap in r²SCAN is typically 20 to 30% too narrow, by our tests."], "caution": "Some of these results are doubtful; see the notes after them.", "structure": {"cell": {"a": 12.555, "b": 7.132, "c": 16.903, "beta": 95.56}, "sites": [["K", "2a", 0, -0.03, 0], ["K", "2b", 0, 0.2034, 0.5], ["B", "4c", 0.0197, 0.7564, 0.7096], ["B", "4c", 0.0359, 0.7834, 0.6093], ["B", "4c", 0.0477, 0.5541, 0.6532], ["B", "4c", 0.0717, 0.6978, 0.8393], ["B", "4c", 0.0984, 0.9474, 0.6796], ["B", "4c", 0.1187, 0.5752, 0.75], ["B", "4c", 0.1231, 0.465, 0.8456], ["B", "4c", 0.1332, 0.6286, 0.5805], ["B", "4c", 0.1513, 0.8218, 0.7663], ["B", "4c", 0.1606, 0.6372, 0.9205], ["B", "4c", 0.1632, 0.0997, 0.1755], ["B", "4c", 0.164, 0.8659, 0.5963], ["B", "4c", 0.1764, 0.8574, 0.8714], ["B", "4c", 0.1863, 0.494, 0.6608], ["B", "4c", 0.2087, 0.3362, 0.1821], ["B", "4c", 0.2104, 0.218, 0.0921], ["B", "4c", 0.2363, 0.4323, 0.791], ["B", "4c", 0.2382, 0.8984, 0.6876], ["B", "4c", 0.2402, 0.1916, 0.3678], ["B", "4c", 0.2425, 0.9818, 0.108], ["B", "4c", 0.2478, 0.1609, 0.2632], ["H", "4c", 0.0192, 0.4369, 0.3597], ["H", "4c", 0.018, 0.7298, 0.15], ["H", "4c", 0.0425, 0.8267, 0.4316], ["H", "4c", 0.0656, 0.7806, 0.2692], ["H", "4c", 0.067, 0.1039, 0.6845], ["H", "4c", 0.0658, 0.3371, 0.8565], ["H", "4c", 0.071, 0.0657, 0.1788], ["H", "4c", 0.1246, 0.629, 0.983], ["H", "4c", 0.1292, 0.5558, 0.5168], ["H", "4c", 0.1576, 0.005, 0.9], ["H", "4c", 0.1495, 0.2735, 0.0388], ["H", "4c", 0.1489, 0.4618, 0.1866], ["H", "4c", 0.1575, 0.1683, 0.3954], ["H", "4c", 0.1835, 0.9703, 0.5445], ["H", "4c", 0.2057, 0.8576, 0.0672], ["H", "4c", 0.1979, 0.5192, 0.3059], ["H", "4c", 0.2153, 0.3404, 0.6489], ["H", "4c", 0.2415, 0.7826, 0.2313]], "relaxed_in": "r²SCAN", "starting_structure": "a measured one from the Crystallography Open Database"}, "values": {"host_band_gap_eV": 5.42, "stable_charges": [1, 0, -1], "transition_levels": [{"charges": "+1/0", "above_valence_band_eV": 2.92, "below_conduction_band_eV": 2.5}, {"charges": "0/-1", "above_valence_band_eV": 4.06, "below_conduction_band_eV": 1.37}], "formation_energy_with_fermi_level_at_valence_band_top_eV": {"+1": -1.31, "0": 1.61, "-1": 5.67}, "formation_energy_with_fermi_level_in_mid_gap_eV": 1.41, "growth_for_these_energies": {"chemical_potentials_from_elements_at_0_K_eV": {"H": -0.23}, "in_equilibrium_with": ["elemental B", "solid K₂B₁₂H₁₂ from the Materials Project"]}, "unpaired_electrons": {"+1": 0, "0": 1, "-1": 0}, "capture_of_a_carrier": {"charge_before": 0, "captures": "hole", "zero_phonon_line_eV": 2.92, "relaxation_energy_eV": 1.18, "mean_phonon_energy_meV": 62, "huang_rhys_factor": 19.0, "classical_barrier_to_nonradiative_capture_eV": 0.64, "emission_peak_if_radiative_eV": 1.74, "emission_width_at_300_K_eV": 0.7}}, "ground_state": {"method": "r²SCAN", "program": "our DFT code", "energy_above_hull_meV_per_atom": 0, "magnetic_order": "none"}, "notes_on_the_results": {"notes": ["Aligned by the mean electrostatic potential, HSE06's valence-band top lies 0.48 eV below r²SCAN's, and its conduction-band bottom 0.28 eV above r²SCAN's, whose gap is 4.67 eV with the supercell's settings. Unless it is said below, a deep level stays put while those edges move, so its depth changes by that edge's shift.", "At a charge of +1, one H atom nearby moves 1.0 Å, to lie between two empty sites, and then has 2 B at 1.38 Å. At a charge of 0, with one unpaired electron and 61% of the atoms' spin on one B, its nearest B (at first 1.18 Å away) moves about 0.15 Å outwards. At a charge of −1, its nearest B (at first 1.18 Å away) moves about 0.3 Å outwards.", "By these energies the crystal can't form from H₂ at 1000 K and 1 bar (−0.71 eV for H), so the growth that needs the least of that gas is taken, whether or not it is the best.", "At a charge of 0 the defect can capture a hole from the valence-band top, which frees 2.92 eV. The atoms then move, by 3.9 amu^½ Å in mass-weighted distance, and give 1.18 eV to phonons, so the emission peaks at 1.74 eV. Of that relaxation, 0.19 eV is the correction for the cell's size, mostly for the ions' polarisation beyond it. The motion and its forces are only those within the cell. By the forces that set off that motion, the phonons' mean energy is 62 meV, and so the Huang–Rhys factor is 19. That makes the band 0.64 eV wide at half its height in the cold, and 0.70 eV at 300 K. The two states' parabolas cross 0.64 eV up, which is the classical barrier to capture without light. Any error in HSE06's gap passes into these energies. Stiff modes rule the phonons' mean energy, so the Huang–Rhys factor is a lower bound. The hole is taken from its band's edge, though by this method it first traps itself in this crystal, by 0.53 eV, which would lower the zero-phonon line by as much. In our tests in GaN, this method's emission peaks were 0.15 to 0.9 eV too low.", "With the Fermi level less than 1.31 eV above the valence-band top its energy is below zero, so it would form until it had pushed the Fermi level back.", "Only the nearest neighbours are listed, so longer bonds may be left out. HSE06 often makes so wide a gap too narrow, by a few tenths of an eV or, in the widest, by over 2 eV, so levels may lie further from one edge or both than is given, and one just inside the true gap may be missed. The edges' error also passes into the formation energies of charged states, and of those with a shallow or localised carrier."], "on_the_method": {"known_error": "This sort of defect wasn't checked systematically, but donors' levels deeper than 0.1 eV were 0.4 eV from measured ones on average, and anion vacancies' 0.6 eV; formation energies were 0.5 eV off for Schottky and Frenkel pairs, nearly all in halides, and a like calculation of neutral oxygen vacancies was 0.8 eV off."}}, "run_times": {"this_property": ["Our DFT code, r²SCAN single point, 2 runs (80 atoms): 28 s (15 k-points) and 50 s (64 k-points) on 16 vCPUs (Intel Xeon).", "Our DFT code, HSE06 single point with band energies (80 atoms, 9 k-points, bands at 6 k-points): 7.2 min on 16 vCPUs (Intel Xeon).", "Our DFT code, r²SCAN single point with band energies (80 atoms, 30 k-points, bands at 4 k-points): 19 s on 16 vCPUs (Intel Xeon).", "Our DFT code, r²SCAN DFPT Γ-point phonons, permittivity and Born charges with their ground state (80 atoms, 15 k-points, further k-points of its own for the field's response): 6.6 min on 16 vCPUs (Intel Xeon).", "pydefect, finite-size charge corrections, 12 runs: 2 to 5 s each on 4 vCPUs (AMD EPYC), summing to 38 s.", "Its runs, timed or not, include those on the perfect crystal, and any on an element, but not those behind its hull of competing phases."]}}